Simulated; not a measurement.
{"film": "amorphous In–Zn oxide (In:Zn = 1:5)", "defect": "one added H", "method": "Plane-wave PAW DFT in VASP 6.6.1, with the potentials In_d, Ga_d_GW, Zn, O and H, at 450 eV, in a periodic amorphous cell of about 72 metal atoms, made self-consistent at the one k-point (¼, ¼, ¼). Each run begins with a rough one in PBEsol, which in a charged cell gives a BRMIX warning, as it starts from neutral atoms. Every run is a single point at a structure that r²SCAN relaxed in our DFT code, in a cell that a learned potential had quenched. A defect's structure is a minimum from a search about one site. It needn't be the lowest there, nor its charge the stable one. The cell has one defect for about 100 O, and a uniform background cancels any charge. Its O are matched to the perfect film's by the least movement, which also names any vacant site, and a distance from the defect is from the nearest of that site and its H. r²SCAN and LAK are meta-GGAs, and HSE06 is a screened hybrid. A quadrupole coupling, as NMR sees it, is C_Q = eQV_zz/h, where V_zz is the largest principal value in size of the electric field gradient at the nucleus, with the atoms at rest and no spin. η is that tensor's asymmetry, from 0 to 1, and near 1 the sign of C_Q means little. Q is 2.85783 for ²H, −25.58 for ¹⁷O, 772 for ¹¹⁵In, 107 for ⁷¹Ga and 122 for ⁶⁷Zn, in mb (Pyykkö, Mol. Phys. 116, 1328, 2018), the last good to 8%. The cores are frozen, so their polarisation is left out. The atoms described are any H, any hydroxyl's O, the nearest metal to any H on metal and, where electrons are trapped, the nearby metal or pair of metals whose spheres gain most s electrons in r²SCAN. Beside an H, those must also match the metals that hold the electrons in our DFT code. If that leaves no O or no metal, the most changed one is added, which is that within 4 Å whose 1s level the defect moves most, up or down. In, Ga and Zn count as bonded to O within 2.65, 2.35 and 2.5 Å, and to H within 2.45, 2.2 and 2.25, and H to O within 1.3.", "film's_making": "The film is modelled by 6 cubic, periodic and stoichiometric cells of 150 atoms, with no surface and no hydrogen of their own. A learned potential cooled each from a melt, at 30 K/ps from 1,900 to 700 K, at no pressure. Most compositions were cooled more slowly, but those like this one then tend to crystallise. 2 more of this film's cells were dropped for beginning to crystallise. r²SCAN relaxed the cells to zero pressure, though a cube keeps a shear stress of about 1 GPa, and aged them: it put a vacancy (neutral, and +2) or a proton at each O, or a hydride beside each metal atom, relaxed, undid that and relaxed again, and kept any form that was over 0.04 eV lower with no O–O or metal–metal bond. A wider search can still find lower ones. A sputtered or ALD film isn't made so, and its structure may differ.", "known_errors": "Against PySCF's r²SCAN with all electrons in 11 small molecules, the gradients at In, Ga and Zn were on average 10 to 12% too small with the usual potentials, and 2 to 4% with semicore ones, which free the next s and p shells. With either they were about 4% too small at O, and 3% too large at H. In four cells of amorphous InGaZnO₄, semicore potentials raised In's by 10%, Ga's by 9% and Zn's by 4%. No value here is corrected for that. In five defects' cells with the usual potentials, a cutoff of 600 eV or four k-points moved an element's in r²SCAN by under 1% on average. No larger cell was tried, and no second code has repeated a film.", "lab_check": "Against seven measured couplings of Zn, Ga and O in crystalline oxides and hydroxides, r²SCAN's median miss was 20%, which misses our bar of 15%, LAK's 20% and HSE06's 18%. r²SCAN's were 20 to 26% too small at three Ga, 43% at the one Zn, and up to 17% too large at three O. With semicore potentials, which we tried afterwards, its median miss was 18%. We found none at In or H, or in a film.", "series": "Quadrupole couplings: added H atoms in amorphous In–Zn oxide (In:Zn = 1:5)", "cell": {"name": "cell 3, site 145", "atoms_with_no_defect": "In12 Zn60 O78", "side_Å": 12.24, "film's_density_g/cm³": 5.92}, "charge": "+1", "hydrogen_is": "a hydroxyl", "atoms_within_4_Å_of_the_defect_or_described_below,_by_their_numbers_in_this_cell,_xyz_in_Å": "H 150: 0.00 0.00 0.00; O 108: 0.60 -0.08 0.76; Zn 70: 1.75 -1.35 -0.32; Zn 67: -0.73 -0.76 2.08; O 104: 0.23 -2.22 -1.09; Zn 52: 0.75 1.97 1.37; O 135: 2.14 0.16 -1.66; Zn 53: -1.83 1.19 -1.69; Zn 50: 1.11 1.80 -1.92; O 120: -0.98 1.41 2.30; O 125: -2.71 1.35 -0.09; O 122: 1.85 2.45 -0.17; Zn 66: -0.50 -1.49 -2.66; Zn 34: -1.40 -2.85 -0.33; O 109: -0.91 -2.68 1.55; O 75: -0.71 2.75 -2.03; O 145: -1.83 -0.02 -3.10; O 111: -3.11 -1.80 -0.76; Zn 24: -2.91 1.05 2.03; Zn 17: 3.45 1.36 -0.74; O 129: 3.30 -2.22 0.41", "about_this_form": ["A wider search in r²SCAN has since found a lower form at this site and charge."], "nuclei": [{"nucleus": "²H of atom 150", "is": "a hydroxyl's H", "neighbours_(and_how_many_O_each_metal_has)": "nearest O at 0.967 and 2.48 Å; its O has Zn at 1.99 Å (5 O), Zn at 2.03 Å (4 O), Zn at 2.15 Å (5 O)", "C_Q_MHz": {"r²SCAN": 0.306, "LAK": 0.307, "HSE06": 0.31}, "η": {"r²SCAN": 0.02, "LAK": 0.02, "HSE06": 0.02}}, {"nucleus": "¹⁷O of atom 108", "is": "a hydroxyl's O", "neighbours_(and_how_many_O_each_metal_has)": "Zn at 1.99 Å (5 O), Zn at 2.03 Å (4 O), Zn at 2.15 Å (5 O); H at 0.967 Å", "from_the_defect_Å": 0.97, "in_the_perfect_film": "Zn at 1.97 Å (5 O), Zn at 2.02 Å (4 O), Zn at 2.05 Å (4 O), Zn at 2.15 Å (5 O)", "moved_from_there_Å": 0.8, "in_the_perfect_film_in_r²SCAN": {"C_Q_MHz": -3.12, "η": 0.22}, "C_Q_MHz": {"r²SCAN": -7.12, "LAK": -7.59, "HSE06": -7.19}, "η": {"r²SCAN": 0.15, "LAK": 0.14, "HSE06": 0.15}}, {"nucleus": "⁶⁷Zn of atom 53", "is": "the most changed metal within 4 Å", "neighbours": "O at 1.83, 1.86 and 1.95 Å; nearest metal Zn at 2.95 Å", "from_the_defect_Å": 2.75, "in_the_perfect_film": "O at 1.91, 2.02, 2.05 and 2.08 Å; nearest metal Zn at 2.70 Å", "moved_from_there_Å": 0.82, "in_the_perfect_film_in_r²SCAN": {"C_Q_MHz": 14.7, "η": 0.9}, "C_Q_MHz": {"r²SCAN": 58.0, "LAK": 59.0, "HSE06": 58.8}, "η": {"r²SCAN": 0.38, "LAK": 0.37, "HSE06": 0.42}}], "other_atoms_within_4_Å": {"columns": "the atom (and its neighbours), its distance from the defect in Å, C_Q in MHz in the perfect film in r²SCAN, the same here in r²SCAN, LAK and HSE06, and η here in r²SCAN", "rows": ["Zn 70 (4 O) 2.23 20.3 -20.0 -20.2 -21.1 0.95", "Zn 67 (5 O) 2.33 32.4 22.2 22.6 22.2 0.13", "O 104 (Zn3, was Zn4) 2.48 3.43 4.05 3.84 4.15 0.67", "Zn 52 (5 O) 2.51 -22.5 -18.5 -19.0 -19.2 0.13", "O 135 (Zn4) 2.71 1.16 -1.91 -1.91 -1.89 0.53", "Zn 50 (4 O) 2.86 17.1 17.4 17.8 17.9 0.76", "O 120 (InZn4) 2.87 -2.11 -2.54 -2.45 -2.56 0.41", "O 125 (Zn4) 3.03 2.67 3.12 2.98 3.21 0.61", "O 122 (Zn4) 3.08 1.44 1.30 1.25 1.35 0.86", "Zn 66 (4 O) 3.09 21.5 22.6 23.0 23.2 0.42", "Zn 34 (4 O) 3.19 10.5 10.6 10.6 -11.0 0.98", "O 109 (Zn4) 3.23 -1.64 -1.68 -1.63 -1.71 0.86", "O 75 (InZn4) 3.49 -3.96 -2.90 -2.81 -3.03 0.98", "O 145 (InZn3) 3.60 -2.43 1.59 1.47 1.70 0.45", "O 111 (InZn3) 3.67 2.27 1.94 1.78 2.07 0.72", "Zn 24 (5 O) 3.70 18.6 24.1 24.7 24.3 0.56", "Zn 17 (4 O) 3.78 17.3 18.2 18.6 18.6 0.25", "O 129 (InZn3) 4.00 3.76 3.31 3.16 3.45 0.75"]}, "run_times": ["r²SCAN ground state, with core levels and field gradients, in VASP, 2 runs (150 to 151 atoms): 383 to 586 s each on 16 vCPUs (AMD EPYC).", "LAK ground state, with core levels and field gradients, in VASP (151 atoms): 645 s on 16 vCPUs (AMD EPYC).", "HSE06 ground state, with core levels and field gradients, in VASP (151 atoms): 2,823 s on 16 vCPUs (AMD EPYC)."]}